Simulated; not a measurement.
{"formula": "ScTa2Ru5B2", "space_group": "Cmmm", "property": "relaxed structure and formation energy", "method": {"name": "r²SCAN", "program": "dft", "known_error": "On alloys and other crystals with few anions or none in our tests, it missed measured formation enthalpies by 0.05 eV per atom and volumes by 1.5% on average. Its competing phases and elements may have used any of our builds. Put on one zero, their energies agreed within 0.13 meV per atom in nine of ten, but about one magnetic run in fifty ended in another state."}, "notes": ["A learned potential took the relaxation's first steps, and DFT finished it. No distortion of lower symmetry was looked for, except any that an order of spins or orbitals brings, so the crystal may be unstable against one.", "The values with spin–orbit coupling rest on a further run, with no atom moved. All the others leave it out.", "The hull is built from a list of measured and predicted phases of these elements, in the same method. Most of those were relaxed by a learned potential and then loosely by DFT, which in a few left the potential's cell as it was.", "In our tests the cohesive energies of 22 transition metals missed by 0.4 eV per atom on average, and a compound carries its elements' errors in proportion.", "The states at the Fermi level are averaged over about 0.1 eV.", "A label such as Ta1 counts that element's sites, in the structure's order.", "Our list of phases has no other structure of this formula, so none was compared."], "structure": {"cell": {"a": 13.273, "b": 13.261, "c": 3.051}, "sites": [["Sc", "4i", 0, 0.1747, 0], ["Ta", "4e", 0.25, 0.25, 0], ["Ta", "4g", 0.3238, 0, 0], ["Ru", "2c", 0.5, 0, 0.5], ["Ru", "2d", 0, 0, 0.5], ["Ru", "8q", 0.1077, 0.3281, 0.5], ["Ru", "8q", 0.1816, 0.1031, 0.5], ["B", "4g", 0.1194, 0, 0], ["B", "4i", 0, 0.3769, 0]], "relaxed_in": "r²SCAN", "before_relaxation": {"source": "a guess, made by putting other elements into another crystal's structure, and relaxing or resizing it with learned potentials", "space_group": "Cmmm", "cell": {"a": 13.291, "b": 13.293, "c": 3.037}, "sites": [["Sc", "4i", 0, 0.1747, 0], ["Ta", "4e", 0.25, 0.25, 0], ["Ta", "4g", 0.3236, 0, 0], ["Ru", "2c", 0.5, 0, 0.5], ["Ru", "2d", 0, 0, 0.5], ["Ru", "8q", 0.1073, 0.3272, 0.5], ["Ru", "8q", 0.181, 0.1039, 0.5], ["B", "4g", 0.1216, 0, 0], ["B", "4i", 0, 0.3786, 0]]}}, "values": {"formation_energy_eV_per_atom": -0.641, "energy_above_hull_meV_per_atom": 0, "cohesive_energy_eV_per_atom": 7.02, "band_gap_eV": 0.0, "states_at_fermi_level_per_eV_per_atom": 0.35, "unenhanced_sommerfeld_coefficient_mJ_per_K2_per_mol_of_atoms": 0.82, "density_g_per_cm3": 11.55, "volume_Å3_per_atom": 13.42, "magnetic_order": "none", "formation_energy_with_spin_orbit_eV_per_atom": -0.643, "band_gap_with_spin_orbit_eV": 0.0, "states_at_fermi_level_with_spin_orbit_per_eV_per_atom": 0.34, "dimensions_of_bonding": 3, "is_polar": false, "nearest_neighbours_Å": {"Ru–B": 2.19, "Ta–Ru": 2.64, "Sc–B": 2.68, "Ta–B": 2.71}, "neighbours": {"Sc": "3 B (1 at 2.68 and 2 at 2.81 Å), 10 Ru (2 at 2.77, 4 at 2.92 and 4 at 3.01 Å), 2 Sc at 3.05 Å and 2 Ta at 3.47 Å", "Ta1": "8 Ru at 2.64 Å, 4 Ta (2 at 3.05 and 2 at 3.46 Å) and 2 Sc at 3.47 Å", "Ta2": "3 B (1 at 2.71 and 2 at 2.85 Å), 10 Ru (6 at 2.79 and 4 at 2.89 Å) and 4 Ta (2 at 3.05 and 2 at 3.46 Å)", "Ru1": "4 B at 2.23 Å, 6 Ru (4 at 2.69 and 2 at 3.05 Å) and 4 Ta at 2.79 Å", "Ru2": "4 B at 2.20 Å, 6 Ru (4 at 2.77 and 2 at 3.05 Å) and 4 Sc at 2.77 Å", "Ru3 and Ru4": "2 B at 2.19 to 2.21 Å (87 to 88° apart), 4 Ta at 2.64 to 2.89 Å, 6 Ru at 2.69 to 3.14 Å and 2 Sc at 2.92 to 3.01 Å", "B1": "6 Ru (2 at 2.20 and 4 at 2.21 Å), 1 Ta at 2.71 Å and 2 Sc at 2.81 Å", "B2": "6 Ru (4 at 2.19 and 2 at 2.23 Å), 1 Sc at 2.68 Å and 2 Ta at 2.85 Å"}, "lowest_mixture_of_other_formulas": [{"formula": "Sc3Ta3Ru10B4", "space_group": "Amm2", "share_of_atoms": 0.667, "formation_energy_eV_per_atom": -0.641, "structure_is_by_analogy": true}, {"formula": "Ta3Ru5B2", "space_group": "P4/mbm", "share_of_atoms": 0.333, "formation_energy_eV_per_atom": -0.583, "structure_is_from": "the Materials Project"}], "energy_above_that_mixture_meV_per_atom": -19}, "notes_on_the_results": {"notes": ["The formation energy is relative to hcp Sc (ferromagnetic in r²SCAN, unlike the real metal; the moments lower that metal by about 40 meV per Sc atom), bcc Ta, hcp Ru and α-rhombohedral B.", "The relaxed crystal is itself among the listed phases, one built by analogy with a form of ScNb₂Ru₅B₂.", "No lower state came from starting with parallel spins."]}, "run_times": {"relaxation_and_ground_state": ["The learned potential PET-MAD, first guess at the structure, which DFT may not use (20 atoms): 13 s on 4 vCPUs (AMD EPYC).", "r²SCAN single point, 2 runs (20 atoms): 29 s (112 k-points, light settings) and 42 s (32 k-points, spin-polarised) on 4 vCPUs (Intel Xeon).", "r²SCAN single point, 3 runs (20 atoms): from 11 s (112 k-points, spin-polarised, light settings) to 26 s (324 k-points) on 16 vCPUs (Intel Xeon), summing to 52 s.", "r²SCAN relaxation (20 atoms, 128 k-points, 5 steps): 23 s on 16 vCPUs (Intel Xeon).", "r²SCAN single point with band energies (20 atoms, 162 k-points, bands at 139 k-points): 42 s on 16 vCPUs (Intel Xeon).", "r²SCAN single point with density of states (20 atoms, 90 k-points, 720-point k-mesh for the density of states): 35 s on 16 vCPUs (Intel Xeon).", "r²SCAN+SOC single point with density of states (20 atoms, 90 k-points, 720-point k-mesh for the density of states): 2.0 min on 16 vCPUs (Intel Xeon).", "Together these used 78 vCPU-minutes."]}}